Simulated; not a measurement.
{"formula": "Rb2MnSeS2", "space_group": "C2/m", "property": "magnetic ordering temperature, exchange couplings and magnons", "method": {"name": "r²SCAN+rVV10 fit to collinear orders' energies, with a classical Monte Carlo", "program": "The DFT code and UppASD 6.0.2", "known_error": "On insulators in our tests, it came within a quarter of the measured ordering temperature for 8 of 17, and was mostly too high."}, "notes": ["The couplings are from the energies of collinear orders, with the relaxed crystal held. 14 runs were made, in cells of up to 24 atoms. The k-meshes have 30 to 60 points.", "The Curie–Weiss temperature is much rougher than an ordering temperature, and can have the wrong sign where couplings compete.", "A coupling's neighbours are the number of such pairs that an atom of its first site has, on average.", "With the same couplings, quantum spins S would have mean-field and Curie–Weiss temperatures (S + 1)/S times as large as these classical ones.", "For Cr, Mn, Fe and Ni, r²SCAN's couplings are about 1.2 to 2.2 times too strong (judging by Alaei et al., arXiv:2504.15764). Classical spins order too low, which partly hides that in the temperature.", "The remaining notes are on the crystal's structure and ground state.", "Without a U, the gap in r²SCAN+rVV10 of a compound with moments on an open d shell can be several times too narrow.", "r²SCAN+rVV10 can choose the wrong magnetic order, or give one to a crystal that really has none."], "caution": "Some of these results are doubtful; see the notes after them.", "values": {"neel_temperature_K": 16, "mean_field_temperature_K": 198, "curie_weiss_temperature_K": -161, "model_keeps_the_order": true, "magnon_bandwidth_meV": 21, "fastest_magnon_speed_km_per_s": 12, "mean_spins_with_what_they_induce_μB": {"Mn": 3.0}, "chief_couplings": [{"pair": "Mn–Mn", "distance_Å": 2.97, "neighbours": 1, "spins": "opposed", "J_meV": -46.4}, {"pair": "Mn–Mn", "distance_Å": 6.45, "neighbours": 2, "spins": "parallel", "J_meV": 2.4}]}, "structure": {"cell": {"a": 12.809, "b": 6.846, "c": 9.405, "beta": 119.84}, "sites": [["Rb", "4i", 0.0816, 0, 0.3612], ["Rb", "4i", 0.299, 0, 0.1685], ["Mn", "4i", 0.3922, 0, 0.8336], ["Se", "4i", 0.388, 0, 0.5896], ["S", "4g", 0, 0.2613, 0], ["S", "4i", 0.2065, 0, 0.7643]], "relaxed_in": "r²SCAN+rVV10", "starting_structure": "a calculated one from the Open Quantum Materials Database"}, "ground_state": {"method": "r²SCAN+rVV10", "program": "dft", "energy_above_hull_meV_per_atom": 98, "magnetic_order": "antiferromagnetic"}, "notes_on_the_results": {"notes": ["They are fitted to E = −Σ J e·e over pairs of unit vectors, so a positive J favours parallel spins. There are 6 couplings, out to 7.5 Å, which take in those of longer bonds. Of the couplings, 4 are too small to tell from none, and taken as none. The fit misses the energies by 1.1 meV per spin, where those energies span 54 meV per spin. So large a misfit could hide weak couplings that matter, so the results are rough.", "All of one atom's couplings add up to: Mn +51.3 meV. In such a sum each counts as positive where it favours this order. In the model, parallel spins lie 46 meV per spin above this order, with the structure held.", "In the model this order is stable against every small turn, so no spiral, canting or other order lies lower.", "In one direction its order has next to no stiffness, since its layers or chains are hardly coupled or since couplings cancel, and a lone layer or chain of such spins never quite orders. So the Monte Carlo's figure is only an estimate: the temperature at which the order spreads across the finite sample that was simulated, or across one of its layers. Whether and where the real crystal orders would depend on its anisotropy and on quantum fluctuations, which are left out.", "The magnons are from linear spin-wave theory without anisotropy. The long waves' speed in the slowest direction couldn't be settled."]}, "run_times": {"this_property": ["r²SCAN+rVV10 single point, 14 runs (spin-polarised): from 5 s (12 atoms, 60 k-points) to 40 s (24 atoms, 36 k-points) on 16 vCPUs, summing to 4.2 min.", "UppASD, classical Heisenberg Monte Carlo temperature scan with the model's ground state and spin waves (4 spins and 6 couplings per cell, supercells of some thousands of spins): 29 s on 16 vCPUs (AMD EPYC).", "Together these used 74 vCPU-minutes."]}}